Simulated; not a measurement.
{"formula": "VMoFe2", "space_group": "P4/mmm", "property": "plasma frequency and Fermi velocity", "method": {"name": "r²SCAN", "program": "The DFT code and BoltzTraP2 26.3.1", "known_error": "In our tests on 28 metals, its plasma frequencies missed the measured ones by 13% in the median and were mostly too high, most of all in the magnets Fe and FeSn, at 1.7 and 2.6 times the measured."}, "notes": ["BoltzTraP2 interpolated the bands from 846 irreducible k-points. The sums over the Fermi surface are at 300 K, without spin–orbit coupling. The plasma frequency is Drude's, unscreened. All electrons are taken to have one mean free path λ, which isn't calculated. Correlations that make electrons heavier are left out.", "These are the figures of the magnetic order that is given, and can change much with that order.", "The remaining notes are on the crystal's structure and ground state.", "r²SCAN puts the magnetic metals Cr, Fe and Co too low in energy beside many of their compounds, so one that has been made can seem unstable, most of all where that element is among its competing phases.", "r²SCAN can give a metal moments that are too large, or that the real one lacks, and can choose the wrong order."], "values": {"plasma_frequency_eV": 4.82, "rms_fermi_velocity_1e5_m_per_s": 4.46, "resistivity_times_mean_free_path_1e-16_ohm_m2": 10.4, "lowest_plasma_frequency_eV": 4.36, "highest_plasma_frequency_eV": 5.04, "resistivity_times_mean_free_path_along_best_axis_1e-16_ohm_m2": 9.63, "resistivity_times_mean_free_path_along_worst_axis_1e-16_ohm_m2": 12.6, "spin_polarisation_of_current_percent": -5}, "structure": {"cell": {"a": 2.97, "c": 5.996}, "sites": [["V", "1a", 0, 0, 0], ["Mo", "1b", 0, 0, 0.5], ["Fe", "2h", 0.5, 0.5, 0.236]], "relaxed_in": "r²SCAN", "starting_structure": "a calculated one from the Alexandria database"}, "ground_state": {"method": "r²SCAN", "program": "dft", "energy_above_hull_meV_per_atom": 186, "magnetic_order": "ferrimagnetic"}, "notes_on_the_results": {"notes": ["The plasma frequency is 5.04 eV in the ab plane and 4.36 along c, with a root mean square of 4.82.", "The resistivity times λ is 9.63 × 10⁻¹⁶ Ω m² in the ab plane and 12.6 along c, with a harmonic mean of 10.4.", "The mean plasma frequency is 3.33 eV for the majority spin and 3.50 eV for the minority spin, which add in squares. In these sums the two spins have 0.37 and 0.22 states per eV and atom, with root-mean-square velocities of 3.87 and 5.32 × 10⁵ m/s. With one relaxation time, the current's spin polarisation is 5%, in favour of the minority spin."]}, "run_times": {"this_property": ["r²SCAN single point with band energies (4 atoms, 3,872 k-points, bands at 135 k-points, spin-polarised): 50 s on 4 vCPUs (Intel Xeon).", "r²SCAN single point with band energies, 4 runs (4 atoms, 3,872 k-points, spin-polarised): from 8 s (bands at 846 k-points) to 17 s (bands at 354 k-points) on 16 vCPUs, summing to 53 s.", "BoltzTraP2, band interpolation and Boltzmann transport, 3 runs (4 atoms, 11 bands): from 9 s (135 irreducible k-points) to 15 s (846 irreducible k-points) on 4 vCPUs (Intel Xeon), summing to 35 s.", "Together these used 20 vCPU-minutes."]}}